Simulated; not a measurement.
{"material": "amorphous Ti₆₂Hf₃₀Ta₈ oxide", "family": "optical oxide films and glasses", "design": {"base": "Ti", "second": "Hf", "second_percent": 30, "third": "Ta", "third_percent": 8, "fourth": null, "fourth_percent": 0}, "nominal_atomic_percent": {"Hf": 9.87, "O": 67.11, "Ta": 2.63, "Ti": 20.39}, "method": "One cell of this glass, which learned potentials quenched from the melt and DFT then relaxed. One cell's values scatter about the glass's. Springs kept the hot anions from pairing. So fast a quench leaves more disorder than a real glass has, and the composition may really crystallise or unmix. VASP then calculated the cells in r²SCAN+rVV10 at one k-point, without spin. A cell counts as relaxed if no force is over 0.15 eV/Å. A learned potential proposes how the ions follow a strain or a field, and directions in which it slides are pinned. That can leave one cell's modulus a fifth too high. The moduli are Voigt's averages, an upper bound. Neighbours are counted within 1.32 times the cation's usual distance to its three nearest anions, and their means are over the cations. The mean bond length averages each kind of bond's median. The formation energy is from the elements' crystals and molecules, whose runs had their own cutoff and k-meshes, with no correction. The electrons' responses are plain r²SCAN's. The spectrum is of independent electrons on a finer mesh, with the empty bands raised by HSE06's shift. Tauc's line is fitted where α is 30,000 to 200,000 per cm, and no gap is given where it ends well below the cells' lowest transitions. The index is at 633 nm, from ε∞ in a finite field, with that spectrum's dispersion.", "check_against_measurements": {"summary": "Against measurements on dense films and bulk glasses of oxides and oxynitrides, this method's mean error, and its root-mean-square error in a change, were: density 1% low and 5% (45 cases); Young's modulus 18% low and 21% (29 cases); index 1% high and 3% (34 cases); dielectric constant κ 3% low and 37% (76 cases); Tauc gap 13% low and 23% (31 cases, and 1 with no value). Over amorphous materials of all sorts, they were 1% high and 2% for 50 bond lengths, and 1% high and 13% for 53 coordination numbers. No formation energy or thermal conductivity was compared.", "properties": {"density": {"bar": "met", "least_change_taken_as_resolved": "12%"}, "Young's modulus": {"bar": "missed, with an error in a change of 21% (23% among films), against a bar of 11% and 64% for predicting no change", "least_change_taken_as_resolved": "26%"}, "refractive index": {"bar": "missed, with an error in a change of 4.1% among films, against a bar of 3.5% and 19% for predicting no change", "least_change_taken_as_resolved": "7%"}, "dielectric constant κ": {"bar": "missed, with an error in a change of 37% (45% among films), against a bar of 15% and 90% for predicting no change", "least_change_taken_as_resolved": "57%"}, "Tauc gap": {"bar": "missed, with an error in a change of 23%, against a bar of 9% and 39% for predicting no change", "least_change_taken_as_resolved": "26%"}, "mean bond length": {"bar": "missed, with an error in a change of 2.7% among films, against a bar of 2% and 22% for predicting no change", "least_change_taken_as_resolved": "4%"}, "mean coordination number": {"bar": "missed, with an error in a change of 13% (15% among films), against a bar of 10% and 69% for predicting no change", "least_change_taken_as_resolved": "17%"}}}, "atoms_in_the_cell": {"Hf": 10, "O": 65, "Ta": 2, "Ti": 20}, "density_g_per_cm3": 6.019, "youngs_modulus_gpa": 125.997, "mean_coordination": 5.875, "mean_bond_length_angstrom": 1.991, "formation_energy_ev_per_atom": -3.404, "bulk_modulus_gpa": 121.545, "shear_modulus_gpa": 47.466, "failures": [], "structure_from_the_learned_potential": {"cubic_cell_side_angstrom": 10.469, "positions_angstrom": {"Hf": [[8.563, 10.363, 0.279], [8.964, 9.872, 3.412], [3.873, 6.813, 3.906], [5.863, 0.9, 4.25], [4.035, 6.297, 0.573], [5.322, 5.59, 6.473], [3.472, 3.698, 3.476], [10.25, 1.579, 5.714], [4.122, 3.915, 9.04], [1.912, 9.613, 3.877]], "O": [[4.815, 3.39, 7.161], [9.784, 2.72, 1.69], [6.591, 2.419, 5.309], [5.057, 0.071, 2.477], [7.465, 9.229, 1.921], [10.225, 4.705, 7.05], [6.502, 1.381, 8.037], [8.801, 2.339, 6.894], [2.026, 1.854, 0.541], [2.143, 7.668, 2.984], [3.681, 9.062, 4.68], [8.68, 7.178, 6.725], [7.933, 9.188, 7.974], [0.023, 5.047, 2.682], [0.188, 6.572, 8.947], [6.093, 7.68, 6.896], [9.736, 1.383, 9.91], [4.696, 7.787, 2.139], [7.241, 4.778, 6.682], [9.744, 3.302, 4.627], [1.688, 2.896, 5.743], [8.247, 5.416, 4.137], [7.509, 3.452, 9.743], [8.913, 10.339, 5.593], [4.38, 4.763, 4.892], [2.634, 5.078, 9.908], [0.589, 1.148, 7.564], [5.192, 4.583, 0.216], [7.725, 6.892, 9.293], [2.386, 0.313, 2.347], [0.151, 8.638, 4.041], [0.127, 0.856, 3.77], [7.631, 0.878, 3.442], [4.298, 10.17, 0.219], [2.876, 8.556, 7.621], [1.411, 10.464, 5.606], [4.043, 2.014, 4.652], [3.789, 5.382, 2.342], [9.266, 5.195, 0.421], [0.029, 6.226, 5.162], [1.744, 2.88, 2.947], [0.168, 8.926, 7.584], [2.099, 5.446, 4.224], [6.053, 9.912, 5.647], [2.64, 7.703, 10.413], [4.64, 2.614, 2.102], [6.92, 1.262, 0.421], [7.454, 3.635, 1.998], [5.023, 9.507, 8.286], [9.936, 10.382, 1.68], [9.338, 8.537, 10.216], [5.127, 7.77, 10.143], [5.899, 6.665, 4.281], [9.417, 7.304, 2.287], [2.523, 2.752, 8.359], [4.83, 5.706, 8.368], [0.269, 3.589, 9.411], [3.943, 7.057, 5.959], [7.948, 8.308, 4.382], [7.057, 6.535, 1.54], [2.228, 5.247, 7.165], [3.519, 0.573, 6.9], [4.68, 2.108, 10.024], [2.028, 10.383, 9.232], [6.749, 9.502, 10.061]], "Ta": [[1.125, 1.748, 9.298], [0.484, 6.757, 3.406]], "Ti": [[3.378, 8.947, 9.445], [4.467, 8.809, 6.437], [6.415, 8.039, 8.759], [9.138, 3.423, 10.467], [1.232, 4.734, 5.778], [8.579, 6.829, 0.604], [1.139, 5.139, 8.694], [8.885, 5.529, 6.077], [0.781, 1.624, 2.185], [3.408, 2.232, 6.43], [5.684, 9.119, 1.351], [3.774, 1.135, 1.342], [7.392, 6.854, 3.344], [9.126, 3.957, 3.095], [6.3, 3.116, 0.771], [1.622, 9.94, 7.342], [5.745, 0.619, 9.384], [9.437, 7.916, 8.421], [7.715, 9.059, 6.135], [7.112, 2.794, 6.928]]}}, "structure_relaxed_by_dft": {"cubic_cell_side_angstrom": 10.457, "positions_angstrom": {"Hf": [[8.544, 10.366, 0.256], [8.971, 9.807, 3.376], [3.869, 6.814, 3.912], [5.844, 0.892, 4.231], [4.046, 6.292, 0.592], [5.307, 5.596, 6.462], [3.446, 3.699, 3.483], [10.238, 1.551, 5.682], [4.12, 3.94, 9.021], [1.904, 9.607, 3.868]], "O": [[4.821, 3.393, 7.157], [9.789, 2.726, 1.662], [6.569, 2.436, 5.262], [5.075, 0.081, 2.45], [7.48, 9.212, 1.866], [10.257, 4.674, 7.046], [6.499, 1.365, 7.991], [8.788, 2.355, 6.852], [2.026, 1.843, 0.533], [2.15, 7.679, 2.976], [3.686, 9.079, 4.669], [8.671, 7.14, 6.723], [7.917, 9.155, 7.96], [0.029, 5.057, 2.665], [0.17, 6.556, 8.964], [6.081, 7.679, 6.874], [9.704, 1.397, 9.868], [4.73, 7.778, 2.172], [7.227, 4.766, 6.661], [9.708, 3.227, 4.558], [1.701, 2.928, 5.732], [8.257, 5.406, 4.148], [7.48, 3.463, 9.719], [8.927, 10.3, 5.587], [4.312, 4.735, 4.937], [2.64, 5.084, 9.93], [0.584, 1.155, 7.541], [5.178, 4.585, 0.223], [7.713, 6.89, 9.304], [2.398, 0.323, 2.348], [0.152, 8.607, 4.089], [0.154, 0.797, 3.752], [7.625, 0.805, 3.462], [4.282, 10.167, 0.205], [2.863, 8.545, 7.614], [1.431, 0.012, 5.601], [4.023, 2.0, 4.649], [3.81, 5.377, 2.362], [9.229, 5.194, 0.432], [0.04, 6.193, 5.179], [1.72, 2.881, 2.949], [0.164, 8.904, 7.555], [2.1, 5.477, 4.216], [6.043, 9.92, 5.65], [2.63, 7.697, 10.431], [4.609, 2.62, 2.097], [6.898, 1.264, 0.405], [7.444, 3.612, 1.986], [5.01, 9.489, 8.279], [9.932, 10.381, 1.649], [9.335, 8.547, 10.185], [5.12, 7.777, 10.156], [5.88, 6.575, 4.35], [9.415, 7.339, 2.291], [2.519, 2.767, 8.354], [4.852, 5.738, 8.38], [0.284, 3.596, 9.436], [3.917, 7.063, 5.958], [7.889, 8.285, 4.363], [7.054, 6.516, 1.568], [2.282, 5.253, 7.224], [3.536, 0.569, 6.908], [4.682, 2.126, 9.993], [2.016, 10.376, 9.216], [6.732, 9.504, 10.021]], "Ta": [[1.118, 1.755, 9.275], [0.496, 6.746, 3.42]], "Ti": [[3.353, 8.937, 9.439], [4.458, 8.822, 6.43], [6.396, 8.011, 8.748], [9.113, 3.422, 10.448], [1.291, 4.768, 5.82], [8.577, 6.844, 0.626], [1.15, 5.139, 8.728], [8.885, 5.494, 6.087], [0.783, 1.613, 2.17], [3.411, 2.232, 6.423], [5.68, 9.113, 1.334], [3.761, 1.145, 1.323], [7.347, 6.806, 3.372], [9.112, 3.953, 3.064], [6.283, 3.113, 0.747], [1.614, 9.929, 7.329], [5.726, 0.62, 9.344], [9.425, 7.905, 8.411], [7.702, 9.047, 6.118], [7.09, 2.791, 6.888]]}}, "run_times": ["melt and quench on the learned potential PET-MAD-S 1.6 (with VASP's single points, to correct its pressure), 6 runs (97 to 101 atoms): 7,523 to 15,535 s each on 4 vCPUs (AMD EPYC).", "r²SCAN+rVV10 relaxation in VASP, 6 runs (97 to 101 atoms): 558 to 2,505 s each on 16 vCPUs (AMD EPYC, Intel Xeon).", "r²SCAN response to a field in VASP, 4 runs (97 to 101 atoms): 1,045 to 2,806 s each on 16 vCPUs (AMD EPYC, Intel Xeon).", "r²SCAN+rVV10 force constants in VASP, 4 runs (97 to 101 atoms): 663 to 997 s each on 16 vCPUs (AMD EPYC, Intel Xeon).", "r²SCAN+rVV10 elastic constants in VASP, 5 runs (97 to 101 atoms): 1,102 to 2,395 s each on 16 vCPUs (AMD EPYC, Intel Xeon).", "HSE06 levels in VASP, 4 runs (97 to 101 atoms): 172 to 207 s each on 16 vCPUs (AMD EPYC, Intel Xeon).", "r²SCAN optical spectrum in VASP, 4 runs (97 to 101 atoms): 664 to 835 s each on 16 vCPUs (AMD EPYC).", "r²SCAN+rVV10 elastic constants in VASP, with no result: 1,091 s on 16 vCPUs (Intel Xeon)."]}